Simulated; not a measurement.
{"formula": "CuMgPdO4", "space_group": "Imma", "property": "refractive index and optical absorption", "method": {"name": "r²SCAN by independent particles, moved to HSE06's gap, without excitons, local fields, phonons or spin–orbit coupling", "program": "dft", "known_error": "We have no test on magnets, and in our tests on 54 other crystals with direct gaps over 1.2 eV, it missed the refractive index measured below the gap by 3% on average."}, "notes": ["The onsets share the error of HSE06's gap. In our tests on nine magnetic oxides of copper, HSE06's gap was always wider than the measured one, by 1.4 eV on average.", "The remaining notes are on the crystal's structure and ground state.", "r²SCAN binds monovalent Cu in oxides too weakly against divalent Cu and the metal, by about 0.1 eV for each Cu atom in our test against measurement. So it makes Cu₂O unstable against CuO and Cu, though the real one is stable.", "r²SCAN can choose the wrong magnetic order, or give one to a crystal that really has none."], "caution": "Some of these results are doubtful; see the notes after them.", "values": {"refractive_index_at_long_wavelengths": 2.35, "electronic_permittivity": 5.5, "refractive_index_at_589_nm": 2.5, "refractive_index_at_589_nm_by_polarisation": {"along a": 2.46, "along b": 2.53, "along c": 2.51}, "birefringence_at_long_wavelengths": 0.089, "birefringence_at_589_nm": 0.075, "abbe_number": null, "onset_of_direct_absorption_at_1_per_μm_eV": 2.76, "onset_above_band_gap_eV": 0.57, "onset_of_direct_absorption_at_10_per_μm_eV": 3.3, "direct_absorption_at_589_nm_per_μm": 0, "efficiency_of_an_ideal_solar_cell_0.5_μm_thick_by_direct_absorption_percent": 7.1}, "structure": {"cell": {"a": 5.754, "b": 5.961, "c": 9.012}, "sites": [["Cu", "4c", 0.25, 0.25, 0.25], ["Mg", "4e", 0, 0.25, 0.6554], ["Pd", "4a", 0, 0, 0], ["O", "8h", 0, 0.0291, 0.2229], ["O", "8i", 0.2309, 0.25, 0.982]], "relaxed_in": "r²SCAN", "starting_structure": "a calculated one from the Alexandria database"}, "ground_state": {"method": "r²SCAN", "program": "dft", "energy_above_hull_meV_per_atom": 41, "magnetic_order": "antiferromagnetic"}, "notes_on_the_results": {"notes": ["Every transition is moved up by 1.61 eV, which makes the least direct gap 2.39 eV, as in HSE06. The band gap in HSE06 is 2.20 eV, and without phonons nothing is absorbed between the two.", "The transition across r²SCAN's least direct gap is forbidden or nearly so: its Kane energy 2|p|²/m is under 0.01 eV. The first transition at that point whose mean Kane energy is 1 eV or more lies 2.48 eV higher.", "Direct absorption that is under 1 per μm, but can still matter in a thick piece, begins at the least direct gap of 2.39 eV.", "Some polarisation reaches 1 per μm at 2.71 eV, and at 2.81 eV all of them do, a spread of 0.10 eV. By axis, it is first reached at 2.71 eV along a, 2.81 eV along b and 2.78 eV along c.", "Up to 9 eV, the mean ε₂, smoothed by 0.1 eV, has peaks of 6.7 at 5.2 eV, 7.5 at 5.9 eV and 6.7 at 7.1 eV.", "The mean index rises by 0.1620 from 656 to 486 nm, for an Abbe number of 9.3, which doesn't count, since the crystal absorbs at or near those wavelengths.", "Sunlight (AM1.5G) offers 10.7 mA/cm² above the band gap of 2.20 eV, of which a film 500 nm thick on a mirror, with no reflection at its front, absorbs 4.1 by direct transitions. With only the radiative loss of a perfect absorber with that gap, a film's efficiency would be 7.1%. That is as uncertain as the absorption near the edge.", "The shift exceeds the gap that it corrects, so the strength of the absorption near the edge is uncertain. Where that absorption is strong, the index is uncertain too, even at long wavelengths. In a magnet one shift for all transitions is crude, and those within an ion's own shell, which colour many such crystals, are missing. Its magnetic order, with its orbitals, has less symmetry than the given structure, and so adds to any difference between polarisations. Domains, or warmth, would average that part out.", "The order of its spins splits polarisations that the given structure makes alike, so the spread of the onsets is unsure, and the birefringence may owe something to that order.", "The remaining notes are on the crystal's structure and ground state.", "Without a U, the gap in r²SCAN of a compound with moments on an open d shell can be several times too narrow."]}, "run_times": {"this_property": ["HSE06 single point with band energies (28 atoms, 30 k-points, bands at 5 k-points, spin-polarised): 1.8 min on 16 vCPUs (AMD EPYC).", "r²SCAN single point with independent-particle optics (28 atoms, 128 k-points, 64-point k-mesh for the optics, 235 bands, k·p interpolation between the k-points, spin-polarised): 2.2 min on 16 vCPUs (AMD EPYC).", "r²SCAN single point with independent-particle optics (28 atoms, 128 k-points, 1 k-point for the optics, 55 empty bands, spin-polarised): 2.0 min on 16 vCPUs (AMD EPYC).", "Together these used 97 vCPU-minutes."]}}